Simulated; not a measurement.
{"film": "amorphous In–Zn oxide (In:Zn = 1:1)", "defect": "one added H", "method": "Plane-wave PAW DFT in VASP 6.6.1, with the potentials In_d, Ga_d_GW, Zn, O and H, at 450 eV, in a periodic amorphous cell of about 72 metal atoms, made self-consistent at the one k-point (¼, ¼, ¼). Each run begins with a rough one in PBEsol, which in a charged cell gives a BRMIX warning, as it starts from neutral atoms. Every run is a single point at a structure that r²SCAN relaxed in our DFT code, in a cell that a learned potential had quenched. A defect's structure is a minimum from a search about one site. It needn't be the lowest there, nor its charge the stable one. The cell has one defect for about 100 O, and a uniform background cancels any charge. Its O are matched to the perfect film's by the least movement, which also names any vacant site, and a distance from the defect is from the nearest of that site and its H. The O K edge is the absorption of X-rays by one O's 1s electron, in the dipole approximation, as the mean of three polarisations. The cell is made self-consistent, without spin, with a whole 1s electron or half of one taken from that O and from the cell, in the meta-GGA r²SCAN or LAK. With that density held, the empty levels are found at four special k-points. A line's energy is its level, plus the cost in total energy of the whole hole in the same functional, plus one constant for each method, which puts crystalline ZnO's highest peak at 537.6 eV, the median of seven published spectra, which span 1.1 eV. Lines are Gaussians, 1 eV wide at half height, and there are no vibrations or excitations of a second electron. Everything is for 528 to 548 eV. The edge is where the cross-section first reaches 0.25 Mb, the mean energy is weighted by it, and a peak is a maximum that stands out by 3% of the highest. An initial-state shift is the depth of r²SCAN's 1s level with no hole, less the mean in the perfect cell. For that, the levels of the half of the atoms that lie furthest from the defect are aligned with the perfect cell's. The O is the hydroxyl's, or at a vacancy the one within 4 Å whose level the vacancy changes most, up or down. It's compared with the O at the same site of the perfect film. A film's spectrum would be the mean over all its O. The initial-state shifts aren't corrected for the charged defect's periodic images or background. In, Ga and Zn count as bonded to O within 2.65, 2.35 and 2.5 Å, and to H within 2.45, 2.2 and 2.25, and H to O within 1.3.", "film's_making": "The film is modelled by 7 cubic, periodic and stoichiometric cells of 162 atoms, with no surface and no hydrogen of their own. A learned potential cooled each from a melt, at 10 K/ps from 1,900 to 700 K, at no pressure. 5 more of this film's cells were dropped for beginning to crystallise. r²SCAN relaxed the cells to zero pressure, though a cube keeps a shear stress of about 1 GPa, and aged them: it put a vacancy (neutral, and +2) or a proton at each O, or a hydride beside each metal atom, relaxed, undid that and relaxed again, and kept any form that was over 0.04 eV lower with no O–O or metal–metal bond. A wider search can still find lower ones. A sputtered or ALD film isn't made so, and its structure may differ.", "known_errors": "At three sites in r²SCAN with a whole hole, a 3×3×3 mesh in place of the four k-points changed the cross-section by 1% on average, and moved the edge and peaks by at most 0.1 eV, though a faint peak can come or go. No larger cell was tried, and no second code has repeated a spectrum.", "lab_check": "Six measured peaks of crystalline β-Ga₂O₃, In₂O₃ and Mg(OH)₂ were compared with our nearest ones. On the scale that we had fixed beforehand, from the highest peaks of ZnO and MgO, r²SCAN's with a whole hole were 1.0 eV off on average, or 30% of the peaks' spacing, which misses our bar of 15%. That matched different peaks of MgO, so after seeing the spectra we set the scale here on ZnO alone. On it the miss is 0.5 eV (15%) with a whole hole in either functional, which is no fresh test. Half a hole does as well on the oxides, but gives no separate first peak in the hydroxide. The heights weren't checked, and we found no measured spectrum of a film like these or of a defect.", "series": "O K edges: added H atoms in amorphous In–Zn oxide (In:Zn = 1:1)", "cell": {"name": "cell 4, site 161", "atoms_with_no_defect": "In36 Zn36 O90", "side_Å": 12.76, "film's_density_g/cm³": 6.32}, "charge": "+1", "hydrogen_is": "a hydroxyl", "atoms_within_4_Å_of_the_defect_or_described_below,_by_their_numbers_in_this_cell,_xyz_in_Å": "H 162: 0.00 0.00 0.00; O 161: -0.80 0.49 -0.40; O 99: 0.99 -1.02 0.46; Zn 53: -1.95 -0.04 1.10; Zn 64: 0.11 2.23 -0.92; Zn 45: -1.00 -0.34 -2.28; In 33: -0.34 -2.54 -0.28; In 35: 2.29 -0.67 -1.22; O 110: 0.54 -1.58 -2.17; O 74: -0.86 -0.40 2.71; O 147: 1.92 1.48 -1.65; In 14: 1.26 -1.11 2.46; O 150: -2.12 -2.08 0.92; O 137: -0.63 1.47 -3.02; O 72: 1.27 3.22 0.33; O 96: -3.17 1.39 1.39; O 158: -1.51 3.33 -1.00; O 120: -2.85 -0.98 -2.35", "about_this_form": ["The film doesn't go back once this defect is undone, so its changes include a lasting rearrangement."], "O": "atom 161", "is": "a hydroxyl's O", "neighbours_(and_how_many_O_each_metal_has)": "Zn at 1.96 Å (4 O), Zn at 2.03 Å (5 O), Zn at 2.07 Å (5 O); H at 1.017 Å", "from_the_defect_Å": 1.02, "in_the_perfect_film": "Zn at 1.92 Å (4 O), Zn at 1.96 Å (4 O), Zn at 2.04 Å (5 O), In at 2.21 Å (5 O)", "moved_from_there_Å": 0.6, "initial-state_shift_in_r²SCAN_eV": 0.58, "of_which_the_change_from_the_perfect_film_eV": 0.52, "absorption_in_the_perfect_film": {"cross-section_in_Mb_at_every_0.5_eV_from_528_eV": {"r²SCAN, whole hole": "0.00 0.00 0.00 0.00 0.00 0.01 0.05 0.16 0.37 0.57 0.70 0.85 0.97 0.97 0.77 0.61 0.64 0.79 0.86 0.74 0.60 0.56 0.58 0.55 0.50 0.51 0.58 0.61 0.58 0.55 0.52 0.47 0.44 0.42 0.39 0.35 0.32 0.31 0.30 0.35 0.41", "r²SCAN, half a hole": "0.00 0.00 0.00 0.00 0.02 0.05 0.12 0.27 0.42 0.52 0.64 0.82 1.01 1.03 0.83 0.67 0.72 0.98 1.04 0.83 0.73 0.73 0.72 0.66 0.60 0.64 0.71 0.72 0.70 0.69 0.64 0.57 0.54 0.50 0.45 0.42 0.37 0.35 0.39 0.47 0.45", "LAK, whole hole": "0.00 0.00 0.00 0.00 0.00 0.02 0.06 0.19 0.42 0.60 0.72 0.85 0.95 0.91 0.69 0.57 0.63 0.78 0.83 0.70 0.57 0.54 0.55 0.52 0.48 0.50 0.55 0.58 0.56 0.53 0.50 0.47 0.43 0.41 0.38 0.34 0.31 0.30 0.29 0.35 0.40"}, "peaks_in_eV_(and_Mb)": {"r²SCAN, whole hole": "534.2 (0.99), 536.9 (0.86), 541.4 (0.61)", "r²SCAN, half a hole": "534.3 (1.06), 536.8 (1.06), 541.3 (0.72)", "LAK, whole hole": "534.1 (0.96), 536.9 (0.83), 541.4 (0.58)"}, "edge_eV": {"r²SCAN, whole hole": 531.74, "r²SCAN, half a hole": 531.44, "LAK, whole hole": 531.65}, "mean_energy_eV": {"r²SCAN, whole hole": 538.69, "r²SCAN, half a hole": 538.88, "LAK, whole hole": 538.64}}, "absorption_with_the_defect": {"cross-section_in_Mb_at_every_0.5_eV_from_528_eV": {"r²SCAN, whole hole": "0.00 0.00 0.00 0.00 0.00 0.00 0.00 0.01 0.03 0.07 0.14 0.23 0.31 0.37 0.46 0.63 0.81 0.80 0.76 0.91 1.18 1.41 1.42 1.33 1.40 1.24 0.91 0.71 0.65 0.61 0.51 0.39 0.30 0.26 0.24 0.23 0.25 0.27 0.28 0.28 0.31", "r²SCAN, half a hole": "0.00 0.00 0.00 0.00 0.00 0.00 0.01 0.03 0.06 0.11 0.17 0.22 0.27 0.32 0.39 0.53 0.65 0.63 0.63 0.77 1.03 1.26 1.23 1.11 1.17 1.29 1.29 1.27 1.31 1.18 0.94 0.69 0.51 0.39 0.33 0.32 0.35 0.35 0.33 0.35 0.39", "LAK, whole hole": "0.00 0.00 0.00 0.00 0.00 0.00 0.00 0.01 0.02 0.06 0.14 0.24 0.32 0.38 0.48 0.64 0.78 0.76 0.72 0.85 1.12 1.38 1.45 1.33 1.36 1.19 0.88 0.69 0.64 0.61 0.52 0.40 0.30 0.26 0.25 0.24 0.25 0.27 0.27 0.28 0.31"}, "peaks_in_eV_(and_Mb)": {"r²SCAN, whole hole": "536.2 (0.83), 538.7 (1.45), 540.0 (1.40)", "r²SCAN, half a hole": "536.1 (0.66), 538.7 (1.28), 541.9 (1.31)", "LAK, whole hole": "536.1 (0.79), 538.8 (1.46)"}, "edge_eV": {"r²SCAN, whole hole": 533.6, "r²SCAN, half a hole": 533.81, "LAK, whole hole": 533.57}, "mean_energy_eV": {"r²SCAN, whole hole": 539.6, "r²SCAN, half a hole": 540.3, "LAK, whole hole": 539.62}}, "change_from_the_perfect_film_eV": {"edge": {"r²SCAN, whole hole": 1.87, "r²SCAN, half a hole": 2.36, "LAK, whole hole": 1.92}, "mean energy": {"r²SCAN, whole hole": 0.91, "r²SCAN, half a hole": 1.41, "LAK, whole hole": 0.98}}, "run_times": ["r²SCAN ground state, with core levels and field gradients, in VASP, 2 runs (162 to 163 atoms): 439 to 488 s each on 16 vCPUs (Intel Xeon).", "r²SCAN single point with a core hole, and its absorption at that density, in VASP, 2 runs (162 to 163 atoms): 2,006 to 2,515 s each on 16 vCPUs (AMD EPYC).", "r²SCAN single point with half a core hole, and its absorption at that density, in VASP, 2 runs (162 to 163 atoms): 1,379 to 2,200 s each on 16 vCPUs (AMD EPYC).", "LAK single point with a core hole, and its absorption at that density, in VASP, 2 runs (162 to 163 atoms): 2,330 to 2,417 s each on 16 vCPUs (AMD EPYC).", "LAK ground state, with core levels and field gradients, in VASP, 2 runs (162 to 163 atoms): 792 to 811 s each on 16 vCPUs (AMD EPYC)."]}